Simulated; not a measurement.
{"formula": "Na2MnGeO4", "space_group": "Pc", "property": "dielectric response", "method": {"name": "r²SCAN+U (U = 1.7 eV on Mn) finite displacements for the vibrations and the Born charges, by forces and Berry phases, and HSE06 perturbation theory for the electronic permittivity, at 0 K, in its magnetic order", "program": "dft", "known_error": "In our tests of this method on magnetic insulators in which HSE06 gave a value, most of them with a U, the electronic permittivity was typically 5% from the measured one (12 crystals, whose mean errors reached 10%), and the static one typically 7% (15, many measured at room temperature, whose mean errors reached 21%)."}, "notes": ["Perturbation theory here doesn't take r²SCAN with spin, so the electronic permittivity is HSE06's, on the same structure.", "The indices and the reflectance, at normal incidence, hold well below the gap and above the vibrations, and the polarisability is by Clausius and Mossotti's relation. A single permittivity is a mean over directions, and the single index and the reflectance follow from the mean electronic permittivity. The principal indices are listed lowest first, and the birefringence is their spread.", "Tensors have x along a and y in the plane of a and b, and a Born tensor is that of the atom at its site's listed position, with a row for each direction of the field. An element's sites are numbered in the structure's order.", "The listed frequencies are harmonic, at Γ and transverse, with each degenerate set given once. Stability away from Γ wasn't calculated.", "The static permittivity is for a cell that keeps its shape, so it leaves out any part from a piezoelectric strain.", "The remaining notes are on the crystal's structure and ground state.", "In our tests on oxides of divalent Mn or Ni, the gap in r²SCAN with a U was mostly too narrow, by up to 1.8 eV.", "r²SCAN+U can choose the wrong magnetic order, or give one to a crystal that really has none."], "structure": {"cell": {"a": 5.41, "b": 5.768, "c": 8.92, "beta": 127.16}, "sites": [["Na", "2a", 0, 0.1676, 0], ["Na", "2a", 0.2529, 0.3226, 0.7555], ["Mn", "2a", 0.7383, 0.32, 0.2478], ["Ge", "2a", 0.4872, 0.1813, 0.5021], ["O", "2a", 0.1435, 0.1995, 0.4823], ["O", "2a", 0.4131, 0.3004, 0.2967], ["O", "2a", 0.5941, 0.1125, 0.0217], ["O", "2a", 0.7799, 0.336, 0.7054]], "relaxed_in": "r²SCAN+U (U = 1.7 eV on Mn)", "starting_structure": "a calculated one from the Open Quantum Materials Database"}, "values": {"static_permittivity": 5.82, "electronic_permittivity": 2.75, "ionic_permittivity": 3.08, "refractive_index": 1.66, "principal_refractive_indices": [1.642, 1.661, 1.668], "birefringence": 0.025, "reflectance_below_the_gap": 0.061, "electronic_polarisability_Å3_per_formula_unit": 9.74, "static_permittivity_tensor": [[6.32, 0, -0.01], [0, 5.87, 0], [-0.01, 0, 5.28]], "electronic_permittivity_tensor": [[2.76, 0, 0.01], [0, 2.78, 0], [0.01, 0, 2.7]], "born_charges_e": [{"site": "Na1", "mean": 1.07, "tensor": [[1.08, -0.04, 0.01], [0, 1.01, -0.03], [0, 0.01, 1.11]]}, {"site": "Na2", "mean": 1.03, "tensor": [[1.05, 0, -0.04], [0.01, 1.03, -0.04], [0.02, 0.03, 1.01]]}, {"site": "Mn", "mean": 2.05, "tensor": [[2.07, -0.1, 0.21], [0.03, 2.18, 0.18], [-0.19, -0.18, 1.91]]}, {"site": "Ge", "mean": 2.94, "tensor": [[2.95, 0.13, -0.26], [-0.06, 2.99, 0.3], [0.29, -0.22, 2.88]]}, {"site": "O1", "mean": -1.76, "tensor": [[-2.35, 0.15, -0.38], [0.12, -1.28, 0.06], [-0.43, 0.22, -1.64]]}, {"site": "O2", "mean": -1.77, "tensor": [[-2.11, -0.21, 0.52], [-0.15, -1.37, 0.17], [0.47, 0.33, -1.85]]}, {"site": "O3", "mean": -1.78, "tensor": [[-1.34, -0.12, 0.08], [-0.14, -2.39, -0.37], [0.02, -0.49, -1.6]]}, {"site": "O4", "mean": -1.78, "tensor": [[-1.35, -0.05, -0.14], [0.02, -2.17, -0.53], [-0.18, -0.54, -1.82]]}], "infrared_active_frequencies_cm-1": [97, 100, 101, 127, 139, 150, 157, 164, 177, 177, 195, 196, 204, 213, 215, 229, 236, 242, 244, 245, 267, 275, 283, 297, 298, 316, 331, 352, 357, 371, 388, 424, 426, 426, 435, 455, 493, 692, 701, 704, 706, 712, 746, 752, 757], "permittivity_that_each_adds": [0.0, 0.01, 0.0, 0.0, 0.0, 0.02, 0.01, 0.0, 0.01, 0.0, 0.09, 0.0, 0.01, 0.12, 0.2, 0.0, 0.27, 0.1, 0.23, 0.08, 0.15, 0.03, 0.01, 0.0, 0.08, 0.02, 0.03, 0.15, 0.03, 0.18, 0.14, 0.17, 0.14, 0.09, 0.0, 0.19, 0.01, 0.07, 0.1, 0.16, 0.16, 0.0, 0.01, 0.0, 0.01], "other_optical_frequencies_cm-1": [], "highest_polar_longitudinal_frequency_cm-1": 792}, "ground_state": {"method": "r²SCAN+U", "program": "dft", "energy_above_hull_meV_per_atom": 0, "magnetic_order": "antiferromagnetic"}, "notes_on_the_results": {"notes": ["Of the 3.08 that the ions add to the mean permittivity, 0.27 comes from the vibration at 236 cm⁻¹ (kinetic energy 67% Na, 16% Ge and 14% O). The lowest vibration that adds 0.1 or more is at 213 cm⁻¹ (71% Na, 12% Ge and 10% O), and adds 0.12. The polar vibrations' mean frequency, weighted by what each adds and taken over inverse squares, is 302 cm⁻¹. That leaves out those under 195 cm⁻¹, which together add only 0.05.", "The lowest optical vibration's kinetic energy is 37% Mn, 31% O, 18% Na and 14% Ge, and the highest one's 90% O.", "For comparison, the crystal was relaxed again and calculated wholly in PBEsol, with a U of 3.9 eV on Mn. Its volume there is 0.7% larger. Its gap on the k-mesh is then 2.18 eV. That gives a mean electronic permittivity of 3.09 and a static one of 6.33, with the lowest vibration at 96 cm⁻¹. That relaxation, and any run in PBEsol with phonons or Berry phases, count in this record's times, but not in its values."]}, "run_times": {"this_property": ["r²SCAN+U finite-difference Γ-point phonons with their ground state (32 atoms, 36 k-points, spin-polarised): 27 min on 16 vCPUs (AMD EPYC).", "r²SCAN+U single point with Berry-phase polarisation, 49 runs (32 atoms, 4×4×4 k-mesh, spin-polarised): 37 to 75 s each on 16 vCPUs, summing to 45 min.", "HSE06 single point (32 atoms, 12 k-points, spin-polarised): 78 s on 16 vCPUs (AMD EPYC).", "HSE06 DFPT permittivity and Born charges with their ground state (32 atoms, 12 k-points, further k-points of its own for the field's response, spin-polarised): 5.8 min on 32 vCPUs (AMD EPYC).", "PBEsol+U single point (32 atoms, 3×3×3 k-mesh, spin-polarised): 46 s on 4 vCPUs (AMD EPYC).", "PBEsol+U single point (32 atoms, 96 k-points, spin-polarised): 27 s on 16 vCPUs (AMD EPYC).", "PBEsol+U relaxation (32 atoms, 3×3×3 k-mesh, spin-polarised, 4 steps): 18 s on 16 vCPUs (AMD EPYC).", "PBEsol+U single point with band energies, 2 runs (32 atoms, 96 k-points, spin-polarised): 32 s (bands at 11 k-points) and 48 s (bands at 44 k-points) on 16 vCPUs (AMD EPYC).", "PBEsol+U DFPT Γ-point phonons, permittivity and Born charges with their ground state (32 atoms, 36 k-points, further k-points of its own for the field's response, spin-polarised): 4.8 min on 16 vCPUs (AMD EPYC).", "Together these used 24 vCPU-hours."]}}